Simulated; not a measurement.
{"formula": "Mg4ZnSe5", "space_group": "R3m", "property": "Seebeck coefficient against doping and temperature", "of": {"carriers": "electrons"}, "method": {"name": "Boltzmann equation at a constant relaxation time, on r²SCAN's bands with spin–orbit coupling and without rVV10", "program": "The DFT code and BoltzTraP2 26.3.1", "known_error": "In our only tests with gaps over 1 eV in r²SCAN, on three oxides and TiCoSb, whose gaps reach 2.2 eV, it fell short of all 14 measured coefficients, typically by a third. Our checks add no k-points between the lines that a note describes, so a value can occasionally be off by several times what they show, above all where many bands cross near an edge, as in a supercell."}, "notes": ["Each mass is that of one parabolic band with as many electrons and the same conductivity or Seebeck coefficient.", "The values without an axis are for grains of all orientations side by side.", "While one sign of carrier conducts, the coefficient depends on how the relaxation time changes with energy, and not on its length. The second set of values has scattering in proportion to the density of states, which in doped crystals missed measurements by more, nearly always falling short, and sometimes had the wrong sign.", "The highest power factor is sought among the dopings of 10¹⁷ to 10²¹ per cm³ that give the coefficient the carriers' own sign, and leave the Fermi level within 0.5 eV of the gap.", "Doping only moves the Fermi level in the static crystal's bands, which is crude at 10²¹ per cm³. Phonon drag and polarons are left out, and whether the crystal can be so doped or so heated isn't calculated.", "The remaining notes are on the crystal's structure and ground state.", "The gap in r²SCAN+rVV10 is typically 20 to 30% too narrow, by our tests."], "caution": "Some of these results are doubtful; see the notes after them.", "structure": {"cell": {"a": 4.146, "c": 50.966}, "sites": [["Mg", "3a", 0, 0, 0], ["Mg", "3a", 0, 0, 0.1979], ["Mg", "3a", 0, 0, 0.4011], ["Mg", "3a", 0, 0, 0.5989], ["Zn", "3a", 0, 0, 0.7994], ["Se", "3a", 0, 0, 0.1475], ["Se", "3a", 0, 0, 0.3508], ["Se", "3a", 0, 0, 0.5486], ["Se", "3a", 0, 0, 0.7514], ["Se", "3a", 0, 0, 0.9497]], "relaxed_in": "r²SCAN+rVV10", "starting_structure": "a calculated one from the Alexandria database"}, "values": {"net_doping_per_cm3": [1e+18, 1e+19, 1e+20, 1e+21], "seebeck_coefficient_microvolt_per_K": {"300 K": [-299, -127, -30, null], "600 K": [-392, -204, -59, null], "900 K": [-444, -251, -84, null]}, "seebeck_coefficient_with_scattering_by_density_of_states_microvolt_per_K": {"300 K": [-248, -82, -24, null], "600 K": [-336, -152, -44, null], "900 K": [-392, -202, -63, null]}, "seebeck_coefficient_by_axis_microvolt_per_K": {"a": {"300 K": [-302, -130, -32, null], "600 K": [-399, -211, -62, null], "900 K": [-452, -258, -88, null]}, "c": {"300 K": [-286, -108, 1, null], "600 K": [-357, -164, -8, null], "900 K": [-394, -198, -24, null]}}, "conductivity_over_relaxation_time_1e18_per_ohm_m_s": {"300 K": [0.13, 1.2, 9.4, null], "600 K": [0.12, 1.2, 9.2, null], "900 K": [0.11, 1.1, 8.9, null]}, "conductivity_over_relaxation_time_by_axis_1e18_per_ohm_m_s": {"a": {"300 K": [0.16, 1.5, 13, null], "600 K": [0.15, 1.5, 13, null], "900 K": [0.14, 1.4, 13, null]}, "c": {"300 K": [0.073, 0.64, 1.8, null], "600 K": [0.056, 0.5, 1.7, null], "900 K": [0.042, 0.38, 1.6, null]}}, "fermi_level_above_the_conduction_band_bottom_eV": {"300 K": [-0.02, 0.07, 0.3, null], "600 K": [-0.1, 0.03, 0.29, null], "900 K": [-0.21, -0.02, 0.28, null]}, "conductivity_mass_in_electron_masses": {"300 K": [0.22, 0.23, 0.3, null], "600 K": [0.24, 0.24, 0.31, null], "900 K": [0.26, 0.26, 0.32, null]}, "seebeck_mass_in_electron_masses": {"300 K": [0.22, 0.22, 0.22, null], "600 K": [0.23, 0.23, 0.22, null], "900 K": [0.23, 0.23, 0.21, null]}, "highest_power_factor_over_relaxation_time_1e10_W_per_m_K2_s": {"300 K": 2.0, "600 K": 5.3, "900 K": 8.4}, "doping_at_that_power_factor_per_cm3": {"300 K": 9e+18, "600 K": 2e+19, "900 K": 3e+19}, "seebeck_coefficient_at_that_power_factor_microvolt_per_K": {"300 K": -131, "600 K": -144, "900 K": -159}, "gap_of_these_bands_eV": 2.47}, "ground_state": {"method": "r²SCAN+rVV10", "program": "dft", "energy_above_hull_meV_per_atom": 30, "magnetic_order": "none"}, "notes_on_the_results": {"notes": ["The bands have a gap of 2.47 eV, against a gap of 2.58 eV without spin–orbit coupling.", "The sums count the calculated bands' states within 1.2 eV of the band edges, with BoltzTraP2's limit on the Fermi function's argument (fd._FD_XMAX) set to 60. For the second set, our script finds the mean squared velocity at each energy in bins of 0.005 meV, on up to eight randomly shifted k-meshes.", "BoltzTraP2 interpolated the bands from 435 k-points that symmetry leaves distinct, and misses further points near the edges by about 1 meV. The crystal's lattice planes lie up to 17.0 Å apart, so each k-point near a band edge was put on a line of 16 across the zone, at right angles to those planes. As a check, the sums were repeated with lines of half as many, and with a Fourier series that is smoother from one line to the next, each time with other random shifts. That changes the given tables of Seebeck coefficients and conductivities by 1% or less, with a coefficient's size taken as at least 86 μV/K and at most 500.", "A null Seebeck coefficient at one doping is where the Fermi level would lie over 0.5 eV beyond the gap, which wasn't calculated."]}, "run_times": {"this_property": ["r²SCAN single point, 2 runs (10 atoms): 6 s (49 k-points) and 10 s (196 k-points) on 4 vCPUs (AMD EPYC 9R45).", "r²SCAN single point with band energies, 2 runs (10 atoms, 49 k-points): 6 s (bands at 3 k-points) and 13 s (bands at 28 k-points) on 4 vCPUs.", "r²SCAN+SOC single point with band energies, 3 runs (10 atoms, 49 k-points): from 15 s (bands at 24 k-points) to 20 s (bands at 36 k-points) on 16 vCPUs (AMD EPYC), summing to 51 s.", "r²SCAN+SOC single point with band energies, 2 runs (10 atoms, 49 k-points, bands at 192 k-points): 95 s to 1.7 min each on 16 vCPUs (Intel Xeon).", "BoltzTraP2, band interpolation and Boltzmann transport, 3 runs (10 atoms, 28 bands): from 35 s (223 irreducible k-points) to 60 s (435 irreducible k-points) on 4 vCPUs (AMD EPYC), summing to 2.5 min.", "Together these used 78 vCPU-minutes."]}}